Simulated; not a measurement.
{"series": "On ZnF₂(110), one Zn atom takes one NMe₂ after another", "what_changes": "their number", "about": "These values are gathered from the members' own records, and the series may have further members that aren't given here. A pair of members is compared in the methods that have both. The methods disagree on it if two put it in opposite orders, each by more than any stated margin, and it's otherwise too close to tell if one is within that margin. Signs are counted likewise. A percentage is null where the mean size is within the margin. Agreement between methods doesn't show that they're right.", "quantities": [{"quantity": "the energy to take up the last ligand from its acid, in eV", "methods_and_checks": ["A model of a step in thermal atomic layer etching. Materials and reagents are varied systematically, so this pair needn't be a known or workable etch. Each value is the energy of its equation's right side less the left, so a large positive one is a very unfavourable step. What isn't in square brackets is a gas. Each gas is the one written molecule, though some would condense or form dimers, as those of Al and Ga do strongly. Plane-wave PAW DFT, with no zero-point terms. Learned potentials proposed the structures, r²SCAN+rVV10 converged them, and any other method is a single point on those. RPBE has no dispersion term, so can put a state that dispersion binds, as it does a large adsorbed molecule, far too high. This sort missed our check against the temperatures at which chlorosilanes and TiCl₄ begin to etch fluoride powders, which tests only an order. Over 17 cases, the energy of an atom's whole removal from one flat face in r²SCAN+rVV10 put 28 of 38 like pairs (74%) in the measured order, where the mark was 75% and chance gives 50%. Those cases rest on seven slabs, and no other ligand or sort of surface was tested. With two or more ligands on the atom, one search alone can miss a far lower form. "], "members": [{"member": "1", "note": "[surface] + HNMe₂ → [Zn with 1 NMe₂] + HF. NMe₂ is dimethylamide.", "r²SCAN+rVV10": 0.96, "HSE06-D3(BJ)": 1.12, "rev-vdW-DF2": 0.9, "RPBE": 1.79, "ωB97M-V": 0.94}, {"member": "2", "note": "[Zn with 1 NMe₂] + HNMe₂ → [Zn with 2 NMe₂] + HF. With 2 NMe₂, the Zn atom has moved 3.0 Å from its site, and is already partly removed. NMe₂ is dimethylamide. By a learned potential, the surface with 2 NMe₂ on its Zn atom and 2 F fewer is metastable by about 1.8 eV.", "r²SCAN+rVV10": 1.03, "HSE06-D3(BJ)": 0.73, "rev-vdW-DF2": 0.65, "RPBE": 0.51, "ωB97M-V": 1.01}], "agreement": {"margin": 0.03, "all methods but RPBE": {"on_each_member's_sign": {"agree": 2, "disagree": 0}, "on_each_pair's_order": {"agree": 0, "disagree": 1}}, "all methods": {"on_each_member's_sign": {"agree": 2, "disagree": 0}, "on_each_pair's_order": {"agree": 0, "disagree": 1}}, "HSE06-D3(BJ) against r²SCAN+rVV10": {"on_each_member's_sign": {"agree": 2, "disagree": 0}, "on_each_pair's_order": {"agree": 0, "disagree": 1}, "mean_difference": -0.07, "mean_absolute_difference_as_percent_of_the_mean_size": 23.1, "mean_absolute_difference_in_changes_between_members_as_percent_of_their_mean_size": 657.1}, "rev-vdW-DF2 against r²SCAN+rVV10": {"on_each_member's_sign": {"agree": 2, "disagree": 0}, "on_each_pair's_order": {"agree": 0, "disagree": 1}, "mean_difference": -0.22, "mean_absolute_difference_as_percent_of_the_mean_size": 22.1, "mean_absolute_difference_in_changes_between_members_as_percent_of_their_mean_size": 457.1}, "ωB97M-V against r²SCAN+rVV10": {"on_each_member's_sign": {"agree": 2, "disagree": 0}, "on_each_pair's_order": {"agree": 1, "disagree": 0}, "mean_difference": -0.02, "mean_absolute_difference_as_percent_of_the_mean_size": 2.0, "mean_absolute_difference_in_changes_between_members_as_percent_of_their_mean_size": 0.0}, "RPBE against r²SCAN+rVV10": {"on_each_member's_sign": {"agree": 2, "disagree": 0}, "on_each_pair's_order": {"agree": 0, "disagree": 1}, "mean_difference": 0.155, "mean_absolute_difference_as_percent_of_the_mean_size": 67.8, "mean_absolute_difference_in_changes_between_members_as_percent_of_their_mean_size": 1928.6}}}, {"quantity": "the energy for the atom to leave with its ligands, in eV", "methods_and_checks": ["A model of a step in thermal atomic layer etching. Materials and reagents are varied systematically, so this pair needn't be a known or workable etch. Each value is the energy of its equation's right side less the left, so a large positive one is a very unfavourable step. What isn't in square brackets is a gas. Each gas is the one written molecule, though some would condense or form dimers, as those of Al and Ga do strongly. Plane-wave PAW DFT, with no zero-point terms. Learned potentials proposed the structures, r²SCAN+rVV10 converged them, and any other method is a single point on those. RPBE has no dispersion term, so can put a state that dispersion binds, as it does a large adsorbed molecule, far too high. This sort missed our check against the temperatures at which chlorosilanes and TiCl₄ begin to etch fluoride powders, which tests only an order. Over 17 cases, the energy of an atom's whole removal from one flat face in r²SCAN+rVV10 put 28 of 38 like pairs (74%) in the measured order, where the mark was 75% and chance gives 50%. Those cases rest on seven slabs, and no other ligand or sort of surface was tested. With two or more ligands on the atom, one search alone can miss a far lower form. "], "members": [{"member": "1", "note": "[Zn with 1 NMe₂] → [vacancy] + ZnF(NMe₂). In r²SCAN+rVV10 the vacancy can heal by 0.7 eV.", "r²SCAN+rVV10": 3.63, "HSE06-D3(BJ)": 3.01, "rev-vdW-DF2": 2.71, "RPBE": 0.65, "ωB97M-V": 3.5}, {"member": "2", "note": "[Zn with 2 NMe₂] → [vacancy] + Zn(NMe₂)₂. With 2 NMe₂, the Zn atom has moved 3.0 Å from its site, and is already partly removed. By a learned potential, the surface with 2 NMe₂ on its Zn atom and 2 F fewer is metastable by about 1.8 eV. In r²SCAN+rVV10 the vacancy can heal by 0.7 eV.", "r²SCAN+rVV10": 3.28, "HSE06-D3(BJ)": 2.92, "rev-vdW-DF2": 2.69, "RPBE": 0.89, "ωB97M-V": 3.16}], "agreement": {"margin": 0.03, "all methods but RPBE": {"on_each_member's_sign": {"agree": 2, "disagree": 0}, "on_each_pair's_order": {"agree": 0, "disagree": 0, "too_close_to_tell": 1}}, "all methods": {"on_each_member's_sign": {"agree": 2, "disagree": 0}, "on_each_pair's_order": {"agree": 0, "disagree": 1}}, "HSE06-D3(BJ) against r²SCAN+rVV10": {"on_each_member's_sign": {"agree": 2, "disagree": 0}, "on_each_pair's_order": {"agree": 1, "disagree": 0}, "mean_difference": -0.49, "mean_absolute_difference_as_percent_of_the_mean_size": 14.2, "mean_absolute_difference_in_changes_between_members_as_percent_of_their_mean_size": 74.3}, "rev-vdW-DF2 against r²SCAN+rVV10": {"on_each_member's_sign": {"agree": 2, "disagree": 0}, "on_each_pair's_order": {"agree": 0, "disagree": 0, "too_close_to_tell": 1}, "mean_difference": -0.755, "mean_absolute_difference_as_percent_of_the_mean_size": 21.9, "mean_absolute_difference_in_changes_between_members_as_percent_of_their_mean_size": 94.3}, "ωB97M-V against r²SCAN+rVV10": {"on_each_member's_sign": {"agree": 2, "disagree": 0}, "on_each_pair's_order": {"agree": 1, "disagree": 0}, "mean_difference": -0.125, "mean_absolute_difference_as_percent_of_the_mean_size": 3.6, "mean_absolute_difference_in_changes_between_members_as_percent_of_their_mean_size": 2.9}, "RPBE against r²SCAN+rVV10": {"on_each_member's_sign": {"agree": 2, "disagree": 0}, "on_each_pair's_order": {"agree": 0, "disagree": 1}, "mean_difference": -2.68, "mean_absolute_difference_as_percent_of_the_mean_size": 77.7, "mean_absolute_difference_in_changes_between_members_as_percent_of_their_mean_size": 168.6}}}, {"quantity": "the energy of the whole removal from this site, in eV", "methods_and_checks": ["A model of a step in thermal atomic layer etching. Materials and reagents are varied systematically, so this pair needn't be a known or workable etch. Each value is the energy of its equation's right side less the left, so a large positive one is a very unfavourable step. What isn't in square brackets is a gas. Each gas is the one written molecule, though some would condense or form dimers, as those of Al and Ga do strongly. Plane-wave PAW DFT, with no zero-point terms. Learned potentials proposed the structures, r²SCAN+rVV10 converged them, and any other method is a single point on those. RPBE has no dispersion term, so can put a state that dispersion binds, as it does a large adsorbed molecule, far too high. This sort missed our check against the temperatures at which chlorosilanes and TiCl₄ begin to etch fluoride powders, which tests only an order. Over 17 cases, the energy of an atom's whole removal from one flat face in r²SCAN+rVV10 put 28 of 38 like pairs (74%) in the measured order, where the mark was 75% and chance gives 50%. Those cases rest on seven slabs, and no other ligand or sort of surface was tested. With two or more ligands on the atom, one search alone can miss a far lower form. "], "members": [{"member": "1", "note": "[surface] + HNMe₂ → [vacancy] + ZnF(NMe₂) + HF. In r²SCAN+rVV10 the vacancy can heal by 0.7 eV.", "r²SCAN+rVV10": 4.6, "HSE06-D3(BJ)": 4.14, "rev-vdW-DF2": 3.61, "RPBE": 2.44, "ωB97M-V": 4.44}, {"member": "2", "note": "[surface] + 2 HNMe₂ → [vacancy] + Zn(NMe₂)₂ + 2 HF. In r²SCAN+rVV10 the vacancy can heal by 0.7 eV.", "r²SCAN+rVV10": 5.27, "HSE06-D3(BJ)": 4.77, "rev-vdW-DF2": 4.24, "RPBE": 3.19, "ωB97M-V": 5.11}], "agreement": {"margin": 0.03, "all methods but RPBE": {"on_each_member's_sign": {"agree": 2, "disagree": 0}, "on_each_pair's_order": {"agree": 1, "disagree": 0}}, "all methods": {"on_each_member's_sign": {"agree": 2, "disagree": 0}, "on_each_pair's_order": {"agree": 1, "disagree": 0}}, "HSE06-D3(BJ) against r²SCAN+rVV10": {"on_each_member's_sign": {"agree": 2, "disagree": 0}, "on_each_pair's_order": {"agree": 1, "disagree": 0}, "mean_difference": -0.48, "mean_absolute_difference_as_percent_of_the_mean_size": 9.7, "mean_absolute_difference_in_changes_between_members_as_percent_of_their_mean_size": 6.0}, "rev-vdW-DF2 against r²SCAN+rVV10": {"on_each_member's_sign": {"agree": 2, "disagree": 0}, "on_each_pair's_order": {"agree": 1, "disagree": 0}, "mean_difference": -1.01, "mean_absolute_difference_as_percent_of_the_mean_size": 20.5, "mean_absolute_difference_in_changes_between_members_as_percent_of_their_mean_size": 6.0}, "ωB97M-V against r²SCAN+rVV10": {"on_each_member's_sign": {"agree": 2, "disagree": 0}, "on_each_pair's_order": {"agree": 1, "disagree": 0}, "mean_difference": -0.16, "mean_absolute_difference_as_percent_of_the_mean_size": 3.2, "mean_absolute_difference_in_changes_between_members_as_percent_of_their_mean_size": 0.0}, "RPBE against r²SCAN+rVV10": {"on_each_member's_sign": {"agree": 2, "disagree": 0}, "on_each_pair's_order": {"agree": 1, "disagree": 0}, "mean_difference": -2.12, "mean_absolute_difference_as_percent_of_the_mean_size": 43.0, "mean_absolute_difference_in_changes_between_members_as_percent_of_their_mean_size": 11.9}}}, {"quantity": "the energy of the whole removal from the bulk crystal, in eV", "methods_and_checks": ["A model of a step in thermal atomic layer etching. Materials and reagents are varied systematically, so this pair needn't be a known or workable etch. Each value is the energy of its equation's right side less the left, so a large positive one is a very unfavourable step. What isn't in square brackets is a gas. Each gas is the one written molecule, though some would condense or form dimers, as those of Al and Ga do strongly. Plane-wave PAW DFT, with no zero-point terms. Learned potentials proposed the structures, r²SCAN+rVV10 converged them, and any other method is a single point on those. RPBE has no dispersion term, so can put a state that dispersion binds, as it does a large adsorbed molecule, far too high. This sort missed our check against the temperatures at which chlorosilanes and TiCl₄ begin to etch fluoride powders, which tests only an order. Over 17 cases, the energy of an atom's whole removal from one flat face in r²SCAN+rVV10 put 28 of 38 like pairs (74%) in the measured order, where the mark was 75% and chance gives 50%. Those cases rest on seven slabs, and no other ligand or sort of surface was tested. With two or more ligands on the atom, one search alone can miss a far lower form. "], "members": [{"member": "1", "note": "[Zn's share of the crystal] + HNMe₂ → ZnF(NMe₂) + HF.", "r²SCAN+rVV10": 3.42, "HSE06-D3(BJ)": 3.12, "rev-vdW-DF2": 2.69, "RPBE": 1.89, "ωB97M-V": 3.31}, {"member": "2", "note": "[Zn's share of the crystal] + 2 HNMe₂ → Zn(NMe₂)₂ + 2 HF.", "r²SCAN+rVV10": 4.09, "HSE06-D3(BJ)": 3.76, "rev-vdW-DF2": 3.31, "RPBE": 2.63, "ωB97M-V": 3.99}], "agreement": {"margin": 0.03, "all methods but RPBE": {"on_each_member's_sign": {"agree": 2, "disagree": 0}, "on_each_pair's_order": {"agree": 1, "disagree": 0}}, "all methods": {"on_each_member's_sign": {"agree": 2, "disagree": 0}, "on_each_pair's_order": {"agree": 1, "disagree": 0}}, "HSE06-D3(BJ) against r²SCAN+rVV10": {"on_each_member's_sign": {"agree": 2, "disagree": 0}, "on_each_pair's_order": {"agree": 1, "disagree": 0}, "mean_difference": -0.315, "mean_absolute_difference_as_percent_of_the_mean_size": 8.4, "mean_absolute_difference_in_changes_between_members_as_percent_of_their_mean_size": 4.5}, "rev-vdW-DF2 against r²SCAN+rVV10": {"on_each_member's_sign": {"agree": 2, "disagree": 0}, "on_each_pair's_order": {"agree": 1, "disagree": 0}, "mean_difference": -0.755, "mean_absolute_difference_as_percent_of_the_mean_size": 20.1, "mean_absolute_difference_in_changes_between_members_as_percent_of_their_mean_size": 7.5}, "ωB97M-V against r²SCAN+rVV10": {"on_each_member's_sign": {"agree": 2, "disagree": 0}, "on_each_pair's_order": {"agree": 1, "disagree": 0}, "mean_difference": -0.105, "mean_absolute_difference_as_percent_of_the_mean_size": 2.8, "mean_absolute_difference_in_changes_between_members_as_percent_of_their_mean_size": 1.5}, "RPBE against r²SCAN+rVV10": {"on_each_member's_sign": {"agree": 2, "disagree": 0}, "on_each_pair's_order": {"agree": 1, "disagree": 0}, "mean_difference": -1.5, "mean_absolute_difference_as_percent_of_the_mean_size": 39.8, "mean_absolute_difference_in_changes_between_members_as_percent_of_their_mean_size": 10.4}}}, {"quantity": "the energy to take up the last ligand from another reagent, in eV", "methods_and_checks": ["A model of a step in thermal atomic layer etching. Materials and reagents are varied systematically, so this pair needn't be a known or workable etch. Each value is the energy of its equation's right side less the left, so a large positive one is a very unfavourable step. What isn't in square brackets is a gas. Each gas is the one written molecule, though some would condense or form dimers, as those of Al and Ga do strongly. Plane-wave PAW DFT, with no zero-point terms. Learned potentials proposed the structures, r²SCAN+rVV10 converged them, and any other method is a single point on those. RPBE has no dispersion term, so can put a state that dispersion binds, as it does a large adsorbed molecule, far too high. This sort missed our check against the temperatures at which chlorosilanes and TiCl₄ begin to etch fluoride powders, which tests only an order. Over 17 cases, the energy of an atom's whole removal from one flat face in r²SCAN+rVV10 put 28 of 38 like pairs (74%) in the measured order, where the mark was 75% and chance gives 50%. Those cases rest on seven slabs, and no other ligand or sort of surface was tested. With two or more ligands on the atom, one search alone can miss a far lower form. "], "members": [{"member": "1", "note": "[surface] + Ga(NMe₂)₃ → [Zn with 1 NMe₂] + GaF(NMe₂)₂.", "r²SCAN+rVV10": 0.23, "HSE06-D3(BJ)": 0.44, "rev-vdW-DF2": 0.21, "ωB97M-V": 0.24}, {"member": "2", "note": "[Zn with 1 NMe₂] + Ga(NMe₂)₃ → [Zn with 2 NMe₂] + GaF(NMe₂)₂. With 2 NMe₂, the Zn atom has moved 3.0 Å from its site, and is already partly removed. By a learned potential, the surface with 2 NMe₂ on its Zn atom and 2 F fewer is metastable by about 1.8 eV.", "r²SCAN+rVV10": 0.29, "HSE06-D3(BJ)": 0.04, "rev-vdW-DF2": -0.05, "RPBE": -0.4, "ωB97M-V": 0.31}]}, {"quantity": "the energy of the whole removal from this site by that reagent, in eV", "methods_and_checks": ["A model of a step in thermal atomic layer etching. Materials and reagents are varied systematically, so this pair needn't be a known or workable etch. Each value is the energy of its equation's right side less the left, so a large positive one is a very unfavourable step. What isn't in square brackets is a gas. Each gas is the one written molecule, though some would condense or form dimers, as those of Al and Ga do strongly. Plane-wave PAW DFT, with no zero-point terms. Learned potentials proposed the structures, r²SCAN+rVV10 converged them, and any other method is a single point on those. RPBE has no dispersion term, so can put a state that dispersion binds, as it does a large adsorbed molecule, far too high. This sort missed our check against the temperatures at which chlorosilanes and TiCl₄ begin to etch fluoride powders, which tests only an order. Over 17 cases, the energy of an atom's whole removal from one flat face in r²SCAN+rVV10 put 28 of 38 like pairs (74%) in the measured order, where the mark was 75% and chance gives 50%. Those cases rest on seven slabs, and no other ligand or sort of surface was tested. With two or more ligands on the atom, one search alone can miss a far lower form. "], "members": [{"member": "1", "note": "[surface] + Ga(NMe₂)₃ → [vacancy] + ZnF(NMe₂) + GaF(NMe₂)₂. In r²SCAN+rVV10 the vacancy can heal by 0.7 eV.", "r²SCAN+rVV10": 3.86, "HSE06-D3(BJ)": 3.45, "rev-vdW-DF2": 2.92, "RPBE": 1.53, "ωB97M-V": 3.74}, {"member": "2", "note": "[surface] + 2 Ga(NMe₂)₃ → [vacancy] + Zn(NMe₂)₂ + 2 GaF(NMe₂)₂. In r²SCAN+rVV10 the vacancy can heal by 0.7 eV.", "r²SCAN+rVV10": 3.8, "HSE06-D3(BJ)": 3.41, "rev-vdW-DF2": 2.85, "RPBE": 1.36, "ωB97M-V": 3.72}], "agreement": {"margin": 0.03, "all methods but RPBE": {"on_each_member's_sign": {"agree": 2, "disagree": 0}, "on_each_pair's_order": {"agree": 0, "disagree": 0, "too_close_to_tell": 1}}, "all methods": {"on_each_member's_sign": {"agree": 2, "disagree": 0}, "on_each_pair's_order": {"agree": 0, "disagree": 0, "too_close_to_tell": 1}}, "HSE06-D3(BJ) against r²SCAN+rVV10": {"on_each_member's_sign": {"agree": 2, "disagree": 0}, "on_each_pair's_order": {"agree": 1, "disagree": 0}, "mean_difference": -0.4, "mean_absolute_difference_as_percent_of_the_mean_size": 10.4, "mean_absolute_difference_in_changes_between_members_as_percent_of_their_mean_size": 33.3}, "rev-vdW-DF2 against r²SCAN+rVV10": {"on_each_member's_sign": {"agree": 2, "disagree": 0}, "on_each_pair's_order": {"agree": 1, "disagree": 0}, "mean_difference": -0.945, "mean_absolute_difference_as_percent_of_the_mean_size": 24.7, "mean_absolute_difference_in_changes_between_members_as_percent_of_their_mean_size": 16.7}, "ωB97M-V against r²SCAN+rVV10": {"on_each_member's_sign": {"agree": 2, "disagree": 0}, "on_each_pair's_order": {"agree": 0, "disagree": 0, "too_close_to_tell": 1}, "mean_difference": -0.1, "mean_absolute_difference_as_percent_of_the_mean_size": 2.6, "mean_absolute_difference_in_changes_between_members_as_percent_of_their_mean_size": 66.7}, "RPBE against r²SCAN+rVV10": {"on_each_member's_sign": {"agree": 2, "disagree": 0}, "on_each_pair's_order": {"agree": 1, "disagree": 0}, "mean_difference": -2.38, "mean_absolute_difference_as_percent_of_the_mean_size": 62.3, "mean_absolute_difference_in_changes_between_members_as_percent_of_their_mean_size": 183.3}}}]}